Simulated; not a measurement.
{"formula": "MgZnGa", "space_group": "Amm2", "property": "orbital make-up of the electronic states", "method": {"name": "r²SCAN, with Löwdin's projections of the states", "program": "our DFT code", "known_error": "In our tests on 61 crystals, our DFT code and VASP agreed within 0.05 eV on a centre and 1 point on a share nine times in ten, but another choice of orbitals often changes a share by 10 to 60% of itself, and typically moves a centre by 0.1 eV, or by 0.3 for an early metal's d and 0.7 for a metal's p."}, "notes": ["Our DFT code projects the states on free atoms' orbitals, made orthogonal by Löwdin's method, and our own script averages over energy, so counts and shares are approximate.", "A shell's centre is the mean energy of the middle 80% of its filled states, over all its element's atoms, and its marks are the means around their 10% and 90% points. Its count includes its share of the bonds, so a formally empty shell has one too.", "In our tests against measurement (in arXiv:1505.05245 and arXiv:2007.11150), r²SCAN put the d states of Zn and Cd 1.6 to 3.2 eV too high.", "Energies are from the Fermi level, and states are counted down to −17 eV. A shell may have gaps between its marks, so its centre is a mean and needn't be a level. Weight in a distant band can pull a mark far out, and the centre too.", "Densities of states are of both spins, and are converged to about 5%, except beside narrow peaks and in dips. Those at the Fermi level are averaged over about 0.1 eV, so beside a steep edge they take in its tail.", "The rest of the states lies in shells that aren't named, such as most elements' outer s, or in no orbital, as between the atoms. Most metals' empty p shells aren't projected on, so their neighbours' counts and shares take in part of that weight."], "structure": {"cell": {"a": 4.09, "b": 11.479, "c": 6.685}, "sites": [["Mg", "2a", 0, 0, 0], ["Mg", "4d", 0, 0.2126, 0.3629], ["Zn", "2b", 0.5, 0, 0.3336], ["Zn", "4e", 0.5, 0.1213, 0.699], ["Ga", "2a", 0, 0, 0.576], ["Ga", "4e", 0.5, 0.1666, 0.0762]], "relaxed_in": "r²SCAN", "starting_structure": "a calculated one from the Alexandria database"}, "values": {"filled_shells": {"Zn 3d": {"electrons_per_atom": 10.0, "centre_eV": -7.69, "lower_mark_eV": -8.1, "upper_mark_eV": -7.4}, "Ga 4s": {"electrons_per_atom": 1.6, "centre_eV": -6.57, "lower_mark_eV": -9.3, "upper_mark_eV": -2.2}, "Ga 4p": {"electrons_per_atom": 3.5, "centre_eV": -2.83, "lower_mark_eV": -6.8, "upper_mark_eV": -0.5}}, "states_at_the_fermi_level_per_eV_per_atom": 0.31, "mean_states_per_eV_per_atom_in_ranges_from_the_fermi_level": {"−1.5 to 0 eV": 0.34, "−0.3 to 0 eV": 0.35, "0 to 0.3 eV": 0.32, "0 to 1.5 eV": 0.27}, "shares_at_the_fermi_level_percent": {"Ga 4p": 70, "Ga 4s": 5, "Zn 3d": 2, "the rest": 23}, "states_at_the_fermi_level_per_eV_per_atom_of_its_element": {"Zn 3d": 0.014, "Ga 4s": 0.047, "Ga 4p": 0.66}}, "ground_state": {"method": "r²SCAN", "program": "our DFT code", "energy_above_hull_meV_per_atom": 45, "magnetic_order": "none"}, "notes_on_the_results": {"notes": ["Within 1.5 eV of the Fermi level the density of states, per eV and atom and averaged over about 0.1 eV, is highest (0.37) at −0.85 eV. Within 1.5 eV of the Fermi level it is lowest (0.19) at +0.90 eV.", "The remaining notes are on the crystal's structure and ground state.", "The crystal's structure is within 0.1 Å of space group P-62m.", "Another structure of this formula, one from Alexandria in space group C2/m, lies 5 meV per atom below the crystal."]}, "run_times": {"this_property": ["Our DFT code, r²SCAN single point with density of states (9 atoms, 324 k-points, 2,304-point k-mesh for the density of states): 67 s on 16 vCPUs (Intel Xeon)."]}}